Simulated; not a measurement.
{"formula": "MnSc2SnO6", "space_group": "R3", "property": "piezoelectric response", "method": {"name": "r²SCAN+U (U = 1.7 eV on Mn), from the Berry phases and stresses of strained cells, the Born charges and the vibrations at Γ, at 0 K, with those charges from Berry phases, and with the electronic permittivity in HSE06, in its magnetic order and averaged over that order's domains", "program": "dft", "known_error": "In our tests of r²SCAN on three crystals like wurtzite, d₃₃ was 2 to 20% from the measured one, and a soft crystal's coefficients, or those whose electrons' and atoms' parts largely cancel, can be much further off; none of those tests was on a magnet."}, "notes": ["Perturbation theory here doesn't take r²SCAN with spin, so the electronic permittivity, on which k² and g rest in part, is HSE06's. In our tests HSE06's electronic permittivity was 5% below the measured one in MnO, and 7 to 25% below PBEsol+U's in four oxides.", "The coefficients are the independent ones of one structural domain, in Voigt's notation, with x along a and y in the plane of a and b. e is for a held strain, and d for a free crystal. Both change sign in the inverted crystal.", "The values leave out spin–orbit coupling.", "The remaining notes are on the crystal's structure and ground state.", "In our tests on oxides of divalent Mn or Ni, the gap in r²SCAN with a U was mostly too narrow, by up to 1.8 eV.", "r²SCAN+U can choose the wrong magnetic order, or give one to a crystal that really has none."], "caution": "Some of these results are doubtful; see the notes after them.", "structure": {"cell": {"a": 5.352, "c": 14.373}, "sites": [["Mn", "3a", 0, 0, 0], ["Sc", "3a", 0, 0, 0.2164], ["Sc", "3a", 0, 0, 0.7188], ["Sn", "3a", 0, 0, 0.5111], ["O", "9b", 0.0044, 0.3122, 0.1152], ["O", "9b", 0.0486, 0.6811, 0.2781]], "relaxed_in": "r²SCAN+U (U = 1.7 eV on Mn)", "starting_structure": "a calculated one from the Alexandria database"}, "values": {"largest_longitudinal_e_C_per_m2": 0.11, "largest_longitudinal_d_pC_per_N": 1.0, "largest_shear_d_pC_per_N": 2.7, "size_of_hydrostatic_d_pC_per_N": 0.9, "largest_longitudinal_g_mV_m_per_N": 7.6, "largest_thickness_coupling_k2_percent": 0.0, "largest_shear_thickness_coupling_k2_percent": 0.3, "largest_clamped_film_e31f_C_per_m2": 0.3, "largest_harvesting_figure_GPa": 0.68, "e_C_per_m2": {"e11": -0.09, "e14": 0.14, "e15": 0.1, "e22": 0.04, "e31": -0.26, "e33": -0.03}, "d_pC_per_N": {"d11": -0.8, "d14": 2.1, "d15": 1.5, "d22": 0.3, "d31": -0.7, "d33": 0.5}, "elastic_constants_GPa": {"C11": 297, "C12": 151, "C13": 113, "C33": 243, "C44": 71.3, "C14": 10.3, "C15": 1.1}}, "ground_state": {"method": "r²SCAN+U", "program": "dft", "energy_above_hull_meV_per_atom": 35, "magnetic_order": "antiferromagnetic"}, "notes_on_the_results": {"notes": ["The longitudinal e is largest in size along (x, y, z) = (−0.59, 0.78, 0.19), at −0.11 C/m². Of that, −0.04 comes from the electrons with the atoms held, and −0.07 from the atoms' shifts, to which the vibration at 423 cm⁻¹ (85% O and 12% Sc, by kinetic energy) gives −0.13.", "A plate's most nearly longitudinal thickness vibration has a coupling k² of under 0.1%, however the plate is cut. A shear thickness vibration's k² is up to 0.3%, with the normal along (x, y, z) = (0.77, 0.55, 0.33). Its motion is along (x, y, z) = (0.61, −0.58, −0.54), with an e of 0.16 C/m² in size and a stiffness at zero field of 65.2 GPa. The static permittivity along that normal is 14.8.", "In a film that its substrate holds in the plane, the transverse coefficient e₃₁,f, which is the charge on its faces for a stretch in the plane, is up to 0.30 C/m² in size, with the film's normal along (x, y, z) = (0.24, 0.82, 0.51). With that normal, e₃₁,f is −0.30 C/m² for a stretch along (x, y, z) = (0.75, −0.49, 0.44), against −0.05 for one across that. Of the −0.30, −0.01 comes from the electrons with the atoms held, and −0.29 from the atoms' shifts, to which the vibration at 330 cm⁻¹ (63% O, 24% Sc and 12% Sn, by kinetic energy) gives −0.34. The harvesting figure e₃₁,f²/ε is up to 0.68 GPa, with the normal along (x, y, z) = (0.25, 0.86, 0.45), where the film's relative permittivity is 15.0.", "In size, the largest longitudinal d is 1.0 pC/N, along (x, y, z) = (0.36, 0.88, 0.30). The largest voltage coefficient g of a plate with electrodes on its faces, which is d over the free crystal's permittivity, both along its normal, is 7.6 mV m/N, along (x, y, z) = (0.36, 0.89, 0.27). The largest shear coefficient of any cut is 2.7 pC/N in size, with the field along (x, y, z) = (0.78, 0.51, 0.36), and the shear in a plane that contains the field. The hydrostatic coefficient, which is the polarisation that an equal pressure on all sides gives, is 0.9 pC/N in size. For a field along the polar axis, in whichever sense gives the larger result, the least of the three principal strain coefficients is −0.5 pC/N. That is no further from zero than its error of 0.8 pC/N, so its sign isn't settled.", "For comparison, the crystal was relaxed again and calculated wholly in PBEsol, with a U of 3.9 eV on Mn. Its volume there is 0.5% smaller. Its gap on the k-mesh is then 2.42 eV. That gives a largest longitudinal e of 0.11 C/m² and d of 1.3 pC/N. That relaxation, and any run in PBEsol with phonons or Berry phases, count in this record's times, but not in its values."]}, "run_times": {"this_property": ["r²SCAN+U finite-difference Γ-point phonons with their ground state (20 atoms, 64 k-points, spin-polarised): 44 min on 16 vCPUs (Intel Xeon).", "r²SCAN+U single point with Berry-phase polarisation, 74 runs (20 atoms, spin-polarised): from 18 s to 89 s (both of those: 120 k-points) on 16 vCPUs, summing to 58 min.", "HSE06 single point (20 atoms, 18 k-points, spin-polarised): 52 s on 16 vCPUs (Intel Xeon).", "HSE06 DFPT permittivity and Born charges with their ground state (20 atoms, 18 k-points, further k-points of its own for the field's response, spin-polarised): 10 min on 32 vCPUs (Intel Xeon).", "PBEsol+U single point (20 atoms, 36 k-points, spin-polarised): 31 s on 4 vCPUs (AMD EPYC).", "PBEsol+U single point (20 atoms, 168 k-points, spin-polarised): 21 s on 16 vCPUs (AMD EPYC).", "PBEsol+U relaxation (20 atoms, 36 k-points, spin-polarised, 6 steps): 14 s on 16 vCPUs (AMD EPYC).", "PBEsol+U single point with band energies, 2 runs (20 atoms, 168 k-points, spin-polarised): 17 s (bands at 7 k-points) and 49 s (bands at 144 k-points) on 16 vCPUs (AMD EPYC).", "PBEsol+U DFPT Γ-point phonons, permittivity and Born charges with their ground state (20 atoms, 64 k-points, further k-points of its own for the field's response, spin-polarised): 3.5 min on 16 vCPUs (Intel Xeon).", "PBEsol+U single point with Berry-phase polarisation, 13 runs (20 atoms, 100 k-points, spin-polarised): 16 to 31 s each on 16 vCPUs (Intel Xeon), summing to 5.0 min.", "Together these used 36 vCPU-hours."]}}